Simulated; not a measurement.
{"formula": "YAgSnTe3", "space_group": "Cmcm", "property": "refractive index and optical absorption", "method": {"name": "r²SCAN+rVV10 by independent particles, moved to HSE06's gap, without excitons, local fields, phonons or spin–orbit coupling", "program": "dft", "known_error": "In our tests on 54 crystals with direct gaps over 1.2 eV, it missed the refractive index measured below the gap by 3% on average, while Abbe numbers were about a quarter too high, and absorption near the edge was often only half the measured."}, "notes": ["If p, d or f levels of Te form a band edge, spin–orbit coupling mixes them, which can brighten a weak or forbidden transition, though not one that parity forbids, and can shrink the spread between polarisations.", "The onsets share the error of HSE06's gap. In our tests on 80 compounds of Cu or Ag, HSE06 missed the measured gap by 0.35 eV on average, and was usually too narrow.", "Coordinates of k are in the reciprocal axes of the conventional cell.", "The remaining notes are on the crystal's structure and ground state.", "r²SCAN+rVV10 puts Cu's and Ag's filled d levels too high, so such a compound's gap is typically 0.6 to 1.1 eV too narrow, and can close."], "caution": "Some of these results are doubtful; see the notes after them.", "structure": {"cell": {"a": 4.31, "b": 14.525, "c": 11.168}, "sites": [["Ag", "4c", 0, 0.4746, 0.25], ["Y", "4a", 0, 0, 0], ["Sn", "4c", 0, 0.7681, 0.25], ["Te", "4c", 0, 0.098, 0.25], ["Te", "8f", 0, 0.3532, 0.0584]], "relaxed_in": "r²SCAN+rVV10", "starting_structure": "a calculated one from the Open Quantum Materials Database"}, "values": {"refractive_index_at_long_wavelengths": 3.74, "electronic_permittivity": 14.0, "refractive_index_at_589_nm": 5.24, "refractive_index_at_589_nm_by_polarisation": {"along a": 5.74, "along b": 5.0, "along c": 4.94}, "birefringence_at_long_wavelengths": 0.307, "birefringence_at_589_nm": 0.807, "abbe_number": null, "onset_of_direct_absorption_at_1_per_μm_eV": 1.63, "onset_above_band_gap_eV": 0.96, "onset_of_direct_absorption_at_10_per_μm_eV": 1.9, "direct_absorption_at_589_nm_per_μm": 20, "efficiency_of_an_ideal_solar_cell_0.5_μm_thick_by_direct_absorption_percent": 9.0}, "ground_state": {"method": "r²SCAN+rVV10", "program": "dft", "energy_above_hull_meV_per_atom": 54, "magnetic_order": "none"}, "notes_on_the_results": {"notes": ["Every transition is moved up by 0.34 eV, which makes the least direct gap 1.46 eV, as in HSE06. The band gap in HSE06 is 0.67 eV, and without phonons nothing is absorbed between the two.", "The transition across r²SCAN+rVV10's least direct gap, at the zone-boundary point k = (0.5, 0.5, 0), is weak: its Kane energy 2|p|²/m is 0.57 eV, as a mean over polarisations (0.00 along a, 0.00 along b and 1.7 along c). The first transition at that point whose mean Kane energy is 1 eV or more lies 0.87 eV higher.", "Some polarisation reaches 1 per μm at 1.48 eV, and at 1.75 eV all of them do, a spread of 0.27 eV. By axis, it is first reached at 1.64 eV along a, 1.75 eV along b and 1.48 eV along c.", "Up to 8 eV, the mean ε₂, smoothed by 0.1 eV, has a peak of 27 at 3.1 eV.", "Light of 589 nm lies above the direct gap, so the index there is the real part of a complex one, which we haven't tested and which can change fast with the wavelength. The mean index rises by 0.0637 from 656 to 486 nm, for an Abbe number of 66.6, which doesn't count, since the crystal absorbs at or near those wavelengths.", "Sunlight (AM1.5G) offers 61.1 mA/cm² above the band gap of 0.67 eV, of which a film 500 nm thick on a mirror, with no reflection at its front, absorbs 26.3 by direct transitions. With only the radiative loss of a perfect absorber with that gap, a film's efficiency would be 9.0%. With so indirect a gap a real film also absorbs with a phonon's help, as silicon does, and could be far more efficient.", "Spin–orbit coupling, which is left out, narrows the least direct gap by 0.08 eV, and may move the onsets by as much."]}, "run_times": {"this_property": ["HSE06 single point with band energies (12 atoms, 81 k-points, bands at 7 k-points): 69 s on 16 vCPUs (Intel Xeon).", "HSE06 single point (12 atoms, 81 k-points): 45 s on 16 vCPUs (Intel Xeon).", "r²SCAN+rVV10 single point with independent-particle optics (12 atoms, 96 k-points, 164 bands, k·p interpolation between the k-points): 5.2 min on 4 vCPUs (Intel Xeon).", "r²SCAN+rVV10 single point with independent-particle optics (12 atoms, 96 k-points, 1 k-point for the optics, 30 empty bands): 2.1 min on 4 vCPUs (Intel Xeon).", "Together these used 60 vCPU-minutes."]}}